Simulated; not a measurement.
{"material": "amorphous Er₀.₆La₀.₄O₁.₅ on 4H-SiC", "family": "amorphous insulators on GaN and silicon carbide", "design": {"channel": "4H-SiC", "host": "Er", "guest": "La", "share": 0.4, "nitrogen": 0}, "what": "band alignment of amorphous Er₀.₆La₀.₄O₁.₅ on 4H-SiC(0001)", "method": "The line-up is the mean of 10 stacks in r²SCAN, and the insulator's edges are the median of 6 vibrating cells in dielectric-dependent PBE0. All were quenched with the learned potential PET-MAD. The channel's edges are HSE06's, with spin–orbit coupling. The code is our DFT code, but for the channel's lattice and spin–orbit shift and the permittivity, which are VASP's. The interfaces are abrupt, with no interlayer. A stack has a gap if r²SCAN gives it over 0.3 eV at its one k-point. The others are averaged in, and the barriers are unsound if they are the majority. The optical permittivity is from r²SCAN in VASP.", "check_against_measurements": {"summary": "Barriers for holes were compared with 18 photoemission values from three groups, mostly of simple oxides on GaN. A change of insulator within one group's values was 0.63 eV off, against 1.03 eV for predicting no change, but among the metal oxides alone it was hardly better than predicting no change. Barriers for electrons failed the same check (1.6 eV off, no better than no change), and oxynitrides, the interface's own dipole and the other properties are unchecked.", "properties": {"barrier for holes": {"bar": "missed, with an error in a change of 0.63 eV, where 0.5 was allowed and predicting no change gives 1.03", "least_change_taken_as_resolved": "0.65 eV"}}, "failed": {"barrier for electrons": "an error in a change of 1.63 eV, against a bar of 0.50 and 1.60 for predicting no change"}}, "known_limit": "Against 12 measured cases on GaN and SiC, ten of this method's conduction edges were within about 0.8 eV, as often high as low. MgO's was about 3 eV too low, and that of an oxide of Al and Ti 1.5 eV too high. So a change in the barrier for electrons between insulators was no better than predicting none. Where our DFT code holds a lanthanide's 4f shell in the core, it uses pslibrary's PAW files with an added f projector. That projector was set by agreement with VASP, so a repeat in VASP isn't wholly independent.", "caveats": ["The learned potential treated Er as Y. DFT has Er with its 4f shell in the core, so the edges leave out any 4f levels.", "By our own rule, a cell is partly crystallised if its cations' strongest Bragg peak is over half a perfect crystal's. Glassy ones have 0.15 to 0.4 of it, and some lie between.", "The hybrid's gaps of these glasses can miss those of real films by about 2 eV either way. Silica's is 9.9 eV against a measured 8.9 (Afanas'ev and Stesmans, 2000), and MgO's barriers on GaN are 2.3 eV for holes and 0.1 for electrons, against a measured 1.2 and 2.8 (Supardan and colleagues, 2019)."], "percent_of_stacks_with_a_gap": 100.0, "channel_gap_ev": 3.137, "values": {"electron_barrier_ev": 0.263, "hole_barrier_ev": 2.048, "insulator_gap_ev": 5.448, "density_g_cm3": 7.516, "optical_permittivity": 3.934}, "standard_errors_of_sampling": {"electron_barrier_ev": 0.23, "hole_barrier_ev": 0.187, "insulator_gap_ev": 0.139, "density_g_cm3": 0.053, "optical_permittivity": 0.024}, "partly_crystallised_but_counted_with_the_rest": {"stacks": "4 of 10", "cells_of_the_glass": "2 of 6"}, "definitions": "The barrier for holes is the channel's valence edge less the insulator's, and that for electrons is the insulator's conduction edge less the channel's. By our own rule, the glass's valence edge passes over one filled level for every 20 anions, which in oxides usually puts it 0.2 to 0.7 eV under the highest, and with nitrogen can put it further. Its conduction edge passes over up to as many empty levels that are spread over fewer than ten atoms.", "run_times": ["r²SCAN and HSE06 on the channel's crystal in our DFT code (8 atoms): 8 s on 16 vCPUs (Intel Xeon).", "melt, quench and vibrations of the glass with PET-MAD, 6 runs (95 atoms): 1,516 to 1,742 s each on 4 vCPUs (AMD EPYC).", "r²SCAN relaxation of the glass in our DFT code, 6 runs (95 atoms): 236 to 958 s each on 16 vCPUs (Intel Xeon).", "levels of the glass in our DFT code, once with HSE06 and twice with dielectric-dependent PBE0, 6 runs (95 atoms): 348 to 632 s each on 16 vCPUs (Intel Xeon).", "melt and quench of the insulator on the channel with PET-MAD, 10 runs (270 atoms): 1,039 to 1,604 s each on 16 vCPUs (AMD EPYC).", "r²SCAN relaxation of the stack in our DFT code, 10 runs (366 atoms): 341 to 584 s each on 16 vCPUs (Intel Xeon)."]}